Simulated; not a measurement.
{"formula": "MgCd4Te5", "space_group": "I-4m2", "property": "band gap", "method": {"name": "HSE06, without phonons or spin–orbit coupling, but for the values that name the coupling", "program": "dft", "known_error": "In our tests on 150 semiconductors to which it gave 1 to 4 eV, HSE06 missed the measured gap by 0.3 eV on average, and was up to about 1 eV too narrow in ionic ones."}, "notes": ["The change that spin–orbit coupling makes to the gap is from HSE06 made self-consistent with it.", "In our tests on 16 gaps under 4 eV, HSE06 with the coupling was 0.2 eV narrower than measured on average, and it can be 1 eV narrower in an ionic crystal."], "structure": {"cell": {"a": 4.602, "c": 32.477}, "sites": [["Mg", "2a", 0, 0, 0], ["Cd", "4e", 0, 0, 0.1997], ["Cd", "4e", 0, 0, 0.4009], ["Te", "2c", 0, 0.5, 0.25], ["Te", "4f", 0, 0.5, 0.0484], ["Te", "4f", 0, 0.5, 0.6494]], "relaxed_in": "r²SCAN+rVV10", "starting_structure": "a calculated one, made by putting other elements into a structure from the Materials Project or the Crystallography Open Database and relaxing it with the learned potential PET-OMat"}, "values": {"band_gap_eV": 1.85, "gap_type": "direct", "valence_top_at": "Γ", "conduction_bottom_at": "Γ", "least_direct_gap_eV": 1.85, "band_gap_with_spin_orbit_eV": 1.56, "least_direct_gap_with_spin_orbit_eV": 1.56}, "ground_state": {"method": "r²SCAN+rVV10", "program": "dft", "energy_above_hull_meV_per_atom": 1, "band_gap_eV": 1.47, "band_gap_with_spin_orbit_eV": 1.22, "magnetic_order": "none"}, "run_times": {"this_property": ["HSE06 single point, 2 runs (10 atoms): 13 s (49 k-points) and 16 s (25 k-points) on 16 vCPUs (AMD EPYC).", "HSE06+SOC single point (10 atoms, 25 k-points): 97 s on 16 vCPUs (Intel Xeon).", "Together these used 34 vCPU-minutes."]}}